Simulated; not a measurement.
{"formula": "Ba3Si2N4", "space_group": "Imma", "property": "orbital make-up of the electronic states", "method": {"name": "r²SCAN, with Löwdin's projections of the states", "program": "our DFT code", "known_error": "In our tests on 61 crystals, our DFT code and VASP agreed within 0.05 eV on a centre and 1 point on a share nine times in ten, but another choice of orbitals often changes a share by 10 to 60% of itself, and typically moves a centre by 0.1 eV, or by 0.3 for an early metal's d and 0.7 for a metal's p."}, "notes": ["Our DFT code projects the states on free atoms' orbitals, made orthogonal by Löwdin's method, and our own script averages over energy, so counts and shares are approximate.", "A shell's centre is the mean energy of the middle 80% of its filled states, over all its element's atoms, and its marks are the means around their 10% and 90% points. Its count includes its share of the bonds, so a formally empty shell has one too.", "What a shell has below the lowest energy that is counted, as in the 2s bands of N, O and F, is left out, so its count can be short.", "Energies are from the Fermi level, and states are counted down to −12 eV, or −17 for Ba 5p. A shell may have gaps between its marks, so its centre is a mean and needn't be a level. Weight in a distant band can pull a mark far out, and the centre too.", "Densities of states are of both spins, and are converged to about 5%, except beside narrow peaks and in dips. Those at the Fermi level are averaged over about 0.1 eV, so beside a steep edge they take in its tail.", "The rest of the states lies in shells that aren't named, such as most elements' outer s, or in no orbital, as between the atoms. Most metals' empty p shells aren't projected on, so their neighbours' counts and shares take in part of that weight.", "The empty d shell of Ba is projected on for the shares, and not for the counts.", "The d shell of Ba is wide enough to take in part of the neighbours' states, so its weight at the Fermi level can be too high.", "These states are calculated without spin–orbit coupling, which would split Ba 5p."], "structure": {"cell": {"a": 5.65, "b": 16.087, "c": 7.677}, "sites": [["Ba", "4e", 0, 0.25, 0.0716], ["Ba", "8h", 0, 0.1067, 0.5658], ["Si", "8h", 0, 0.0353, 0.1388], ["N", "8g", 0.25, 0.0664, 0.25], ["N", "8h", 0, 0.0723, 0.9226]], "relaxed_in": "r²SCAN", "starting_structure": "a calculated one from the Alexandria database"}, "values": {"filled_shells": {"Ba 5p": {"electrons_per_atom": 5.9, "centre_eV": -14.06, "lower_mark_eV": -15.0, "upper_mark_eV": -13.3}, "Si 3p": {"electrons_per_atom": 1.1, "centre_eV": -5.92, "lower_mark_eV": -8.0, "upper_mark_eV": -3.9}, "N 2p": {"electrons_per_atom": 4.6, "centre_eV": -4.16, "lower_mark_eV": -7.4, "upper_mark_eV": -2.3}}, "states_at_the_fermi_level_per_eV_per_atom": 0.25, "mean_states_per_eV_per_atom_in_ranges_from_the_fermi_level": {"−1.5 to 0 eV": 0.15, "−0.3 to 0 eV": 0.25, "0 to 0.3 eV": 0.14, "0 to 1.5 eV": 0.17}, "shares_at_the_fermi_level_percent": {"Ba 5d": 76, "N 2p": 4, "the rest": 20}, "states_at_the_fermi_level_per_eV_per_atom_of_its_element": {"Ba 5d": 0.57, "Si 3p": 0.004, "N 2p": 0.022}}, "ground_state": {"method": "r²SCAN", "program": "our DFT code", "energy_above_hull_meV_per_atom": 79, "magnetic_order": "none"}, "notes_on_the_results": {"notes": ["Within 1.5 eV of the Fermi level the density of states, per eV and atom and averaged over about 0.1 eV, is highest (0.38) at the upper end of that range. Within 1.5 eV of the Fermi level it is lowest (0.011) at the lower end of that range."]}, "run_times": {"this_property": ["Our DFT code, r²SCAN single point with density of states, 2 runs (18 atoms, 7×7×7 k-mesh, 13×13×13 k-mesh for the density of states): 77 to 96 s each on 16 vCPUs (AMD EPYC).", "Of these, the runs added for the analysis of the shells (methods run: r²SCAN) used 21 vCPU-minutes.", "Of these, the runs added for the analysis of the Fermi level (methods run: r²SCAN) used 26 vCPU-minutes.", "A calculation may also rest on runs that weren't added for it."]}}